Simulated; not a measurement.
{"formula": "Mg6RhIr", "space_group": "Pmm2", "property": "plasma frequency and Fermi velocity", "method": {"name": "r²SCAN", "program": "The DFT code and BoltzTraP2 26.3.1", "known_error": "In our tests on 28 metals, its plasma frequencies missed the measured ones by 13% in the median and were mostly too high, most of all in the magnets Fe and FeSn, at 1.7 and 2.6 times the measured."}, "notes": ["BoltzTraP2 interpolated the bands from 630 irreducible k-points. The sums over the Fermi surface are at 300 K, without spin–orbit coupling. The plasma frequency is Drude's, unscreened. All electrons are taken to have one mean free path λ, which isn't calculated. Correlations that make electrons heavier are left out."], "structure": {"cell": {"a": 4.635, "b": 5.813, "c": 5.099}, "sites": [["Mg", "1a", 0, 0, 0], ["Mg", "1d", 0.5, 0.5, 0.2645], ["Mg", "2g", 0, 0.2502, 0.4616], ["Mg", "2h", 0.5, 0.2469, 0.7986], ["Rh", "1b", 0, 0.5, 0.9454], ["Ir", "1c", 0.5, 0, 0.3109]], "relaxed_in": "r²SCAN", "starting_structure": "a calculated one from the Open Quantum Materials Database"}, "values": {"plasma_frequency_eV": 4.81, "rms_fermi_velocity_1e5_m_per_s": 6.22, "resistivity_times_mean_free_path_1e-16_ohm_m2": 14.1, "lowest_plasma_frequency_eV": 4.37, "highest_plasma_frequency_eV": 5.54, "resistivity_times_mean_free_path_along_best_axis_1e-16_ohm_m2": 10.7, "resistivity_times_mean_free_path_along_worst_axis_1e-16_ohm_m2": 18.3}, "ground_state": {"method": "r²SCAN", "program": "dft", "energy_above_hull_meV_per_atom": 39, "magnetic_order": "none"}, "notes_on_the_results": {"notes": ["The plasma frequency is 5.54 eV along a, 4.42 along c and 4.37 along b, with a root mean square of 4.81. On their own k-mesh, these sums have 0.39 states per eV and atom at the Fermi level.", "The resistivity times λ is 10.7 × 10⁻¹⁶ Ω m² along a, 15.5 along c and 18.3 along b, with a harmonic mean of 14.1."]}, "run_times": {"this_property": ["r²SCAN single point with band energies (8 atoms, 336 k-points, bands at 108 k-points): 20 s on 4 vCPUs (AMD EPYC).", "r²SCAN single point with band energies, 4 runs (8 atoms, 336 k-points): from 11 s (bands at 250 k-points) to 20 s (bands at 320 k-points) on 16 vCPUs (AMD EPYC), summing to 57 s.", "BoltzTraP2, band interpolation and Boltzmann transport, 3 runs (8 atoms, 6 bands): from 8 s (630 irreducible k-points) to 10 s (250 irreducible k-points) on 4 vCPUs (Intel Xeon), summing to 27 s.", "Together these used 18 vCPU-minutes."]}}